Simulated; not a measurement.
{"formula": "Rb4AuCl3", "space_group": "Cmmm", "property": "refractive index and optical absorption", "method": {"name": "r²SCAN+rVV10 by independent particles, moved to HSE06's gap, without excitons, local fields, phonons or spin–orbit coupling", "program": "dft", "known_error": "In our tests on 54 crystals with direct gaps over 1.2 eV, it missed the refractive index measured below the gap by 3% on average, while Abbe numbers were about a quarter too high, and absorption near the edge was often only half the measured."}, "notes": ["If p, d or f levels of Au form a band edge, spin–orbit coupling mixes them, which can shrink the spread between polarisations.", "The onsets share the error of HSE06's gap. In our tests on 150 semiconductors to which it gave 1 to 4 eV, HSE06 missed the measured gap by 0.3 eV on average, and was up to about 1 eV too narrow in ionic ones.", "Coordinates of k are in the reciprocal axes of the conventional cell.", "The remaining notes are on the crystal's structure and ground state.", "In our tests on compounds of Rh, Ir, Pd, Pt or Au with oxygen or a halogen, the gap in r²SCAN+rVV10 was typically 30 to 50% narrower than HSE06's, which may itself be too wide.", "With spin–orbit coupling a gap in r²SCAN+rVV10 is usually too narrow, so it needn't be nearer the real one than the gap without."], "caution": "Some of these results are doubtful; see the notes after them.", "structure": {"cell": {"a": 9.409, "b": 13.249, "c": 4.661}, "sites": [["Rb", "4g", 0.2405, 0, 0], ["Rb", "4j", 0, 0.2457, 0.5], ["Au", "2c", 0.5, 0, 0.5], ["Cl", "2d", 0, 0, 0.5], ["Cl", "4e", 0.25, 0.25, 0]], "relaxed_in": "r²SCAN+rVV10", "starting_structure": "a calculated one from the Alexandria database"}, "values": {"refractive_index_at_long_wavelengths": 1.71, "electronic_permittivity": 2.94, "refractive_index_at_589_nm": 1.77, "refractive_index_at_589_nm_by_polarisation": {"along a": 1.76, "along b": 1.76, "along c": 1.78}, "birefringence_at_long_wavelengths": 0.015, "birefringence_at_589_nm": 0.027, "abbe_number": 17, "onset_of_direct_absorption_at_1_per_μm_eV": 3.98, "onset_above_band_gap_eV": 0.0, "onset_of_direct_absorption_at_10_per_μm_eV": 4.04, "direct_absorption_at_589_nm_per_μm": 0, "efficiency_of_an_ideal_solar_cell_0.5_μm_thick_by_direct_absorption_percent": 0.0}, "ground_state": {"method": "r²SCAN+rVV10", "program": "dft", "energy_above_hull_meV_per_atom": 39, "magnetic_order": "none"}, "notes_on_the_results": {"notes": ["Every transition is moved up by 0.29 eV, which makes the least direct gap 3.98 eV, as in HSE06. That is also its band gap.", "The transition across r²SCAN+rVV10's least direct gap, at the zone-boundary point k = (0, 0, 0.5), is allowed: its Kane energy 2|p|²/m is 2.76 eV, as a mean over polarisations (0.00 along a, 0.00 along b and 8.3 along c).", "Some polarisation reaches 1 per μm at 3.98 eV, and at 4.40 eV all of them do, a spread of 0.41 eV. By axis, it is first reached at 4.38 eV along a, 4.40 eV along b and 3.98 eV along c.", "Up to 11 eV, the mean ε₂, smoothed by 0.1 eV, has peaks of 5.2 at 5.1 eV, 2.3 at 6.1 eV, 1.8 at 8.7 eV and 1.8 at 9.7 eV.", "Spin–orbit coupling, which is left out, narrows the least direct gap by 0.07 eV, and may move the onsets by as much."]}, "run_times": {"this_property": ["HSE06 single point with band energies (8 atoms, 16 k-points, bands at 2 k-points): 11 s on 16 vCPUs (Intel Xeon).", "r²SCAN+rVV10 single point with independent-particle optics (8 atoms, 54 k-points, 88 bands, k·p interpolation between the k-points): 54 s on 4 vCPUs (Intel Xeon).", "r²SCAN+rVV10 single point with independent-particle optics (8 atoms, 54 k-points, 1 k-point for the optics, 24 empty bands): 30 s on 4 vCPUs (Intel Xeon).", "Together these used 8.5 vCPU-minutes."]}}